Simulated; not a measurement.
{"formula": "SrLaAgTe3", "space_group": "Pnma", "property": "relaxed structure and formation energy", "method": {"name": "r²SCAN+rVV10", "program": "dft"}, "notes": ["A learned potential took the relaxation's first steps, and DFT finished it. No distortion of lower symmetry was looked for, except any that an order of spins or orbitals brings, so the crystal may be unstable against one.", "The values with spin–orbit coupling rest on a further run, with no atom moved. All the others leave it out.", "The hull is built from a list of measured and predicted phases of these elements, in the same method. Most of those were relaxed by a learned potential and then loosely by DFT, which in a few left the potential's cell as it was.", "In our tests the cohesive energies of 22 transition metals missed by 0.4 eV per atom on average, and a compound carries its elements' errors in proportion.", "A label such as Te1 counts that element's sites, in the structure's order.", "Our list of phases has no other structure of this formula, so none was compared.", "r²SCAN+rVV10 puts Cu's and Ag's filled d levels too high, so such a compound's gap is typically 0.6 to 1.1 eV too narrow, and can close.", "With spin–orbit coupling a gap in r²SCAN+rVV10 is usually too narrow, so it needn't be nearer the real one than the gap without."], "caution": "Some of these results are doubtful; see the notes after them.", "values": {"formation_energy_eV_per_atom": -1.466, "energy_above_hull_meV_per_atom": 35, "cohesive_energy_eV_per_atom": 4.27, "band_gap_eV": 1.24, "gap_is_direct": true, "least_direct_gap_eV": 1.24, "density_g_per_cm3": 6.27, "volume_Å3_per_atom": 31.67, "magnetic_order": "none", "formation_energy_with_spin_orbit_eV_per_atom": -1.459, "band_gap_with_spin_orbit_eV": 1.1, "least_direct_gap_with_spin_orbit_eV": 1.1, "dimensions_of_bonding": 3, "is_polar": false, "nearest_neighbours_Å": {"Ag–Te": 2.74, "La–Te": 3.26, "Sr–Te": 3.38}, "neighbours": {"Ag": "4 Te (1 at 2.74, 2 at 2.75 and 1 at 2.84 Å), 2 Sr at 3.59 Å and 2 La at 3.81 Å [AgTe₄ tetrahedron, angles 102 to 115°]", "Sr": "7 Te at 3.38 to 3.50 Å [1 more Te at 4.20 Å]", "La": "7 Te at 3.26 to 3.42 Å and 2 Ag at 3.81 Å", "Te1": "1 Ag at 2.74 Å, 2 La at 3.29 Å and 3 Sr (2 at 3.43 and 1 at 3.47 Å)", "Te2": "2 Ag at 2.75 Å (115° apart), 2 La at 3.36 and 3.42 Å and 2 Sr at 3.38 Å", "Te3": "1 Ag at 2.84 Å, 3 La (2 at 3.26 and 1 at 3.40 Å) and 2 Sr at 3.50 Å"}, "lowest_mixture_of_other_formulas": [{"formula": "LaTe2", "space_group": "P4bm", "share_of_atoms": 0.5, "formation_energy_eV_per_atom": -1.642, "structure_is_from": "the Materials Project"}, {"formula": "SrTe", "space_group": "Fm-3m", "share_of_atoms": 0.333, "formation_energy_eV_per_atom": -2.04, "structure_is_from": "the Materials Project"}, {"formula": "Ag", "share_of_atoms": 0.167}], "energy_above_that_mixture_meV_per_atom": 35}, "structure": {"cell": {"a": 12.636, "b": 4.638, "c": 12.969}, "sites": [["Ag", "4c", 0.2377, 0.25, 0.2163], ["Sr", "4c", 0.3064, 0.25, 0.5099], ["La", "4c", 0.4808, 0.25, 0.8119], ["Te", "4c", 0.0384, 0.25, 0.1333], ["Te", "4c", 0.2149, 0.25, 0.8211], ["Te", "4c", 0.3949, 0.25, 0.0599]], "relaxed_in": "r²SCAN+rVV10", "before_relaxation": {"source": "a calculated one from the Open Quantum Materials Database", "space_group": "Pnma", "cell": {"a": 12.662, "b": 4.662, "c": 13.013}, "sites": [["Ag", "4c", 0.2372, 0.25, 0.2174], ["Sr", "4c", 0.3034, 0.25, 0.5126], ["La", "4c", 0.4797, 0.25, 0.8105], ["Te", "4c", 0.0373, 0.25, 0.1327], ["Te", "4c", 0.2139, 0.25, 0.823], ["Te", "4c", 0.3976, 0.25, 0.061]]}}, "notes_on_the_results": {"notes": ["Through its 4 Te, Ag shares edges with 3 Sr and 4 La, and corners with 2 Ag (Ag–Te–Ag 115°), 3 Sr and 1 La. Through its 7 Te, Sr shares faces with 2 Sr, edges with 3 Ag, 2 Sr and 6 La, and corners with 3 Ag and 4 La. Through its 7 Te, La shares edges with 4 Ag, 6 Sr and 4 La, and corners with 1 Ag, 4 Sr and 2 La.", "The formation energy is relative to fcc Ag, fcc Sr (ferromagnetic in r²SCAN+rVV10, unlike the real metal; the moments lower that metal by about 8 meV per Sr atom), double hcp La and trigonal Te.", "No moments survive from a start with parallel spins.", "The band gap is direct, at Γ.", "Its band edges weren't searched for again with spin–orbit coupling, so its gap with that may be too wide."], "on_the_method": {"known_error": "On compounds with a large volume per atom in our tests, it missed measured formation enthalpies by 0.06 eV per atom and volumes by 1.7% on average. Its competing phases and elements may have used any of our builds. Put on one zero, their energies agreed within 0.13 meV per atom in nine of ten, but about one magnetic run in fifty ended in another state."}}, "run_times": {"relaxation_and_ground_state": ["The learned potential PET-MAD, first guess at the structure, which DFT may not use (24 atoms): 13 s on 4 vCPUs (AMD EPYC).", "r²SCAN+rVV10 single point, 2 runs (24 atoms, 12 k-points): 43 s (spin-polarised) and 51 s on 4 vCPUs (Intel Xeon).", "r²SCAN+rVV10 single point (24 atoms, 48 k-points): 21 s on 16 vCPUs (Intel Xeon).", "r²SCAN+rVV10 relaxation (24 atoms, 12 k-points, 6 steps): 22 s on 16 vCPUs (Intel Xeon).", "r²SCAN+rVV10 single point with band energies, 2 runs (24 atoms, 12 k-points): 30 s (bands at 7 k-points) and 38 s (bands at 45 k-points) on 16 vCPUs (Intel Xeon).", "r²SCAN+rVV10 single point with band energies (24 atoms, 12 k-points, bands at 4 k-points): 41 s on 4 vCPUs (Intel Xeon).", "r²SCAN+rVV10+SOC single point with band energies (24 atoms, 12 k-points, bands at 13 k-points): 48 s on 16 vCPUs (Intel Xeon).", "Together these used 52 vCPU-minutes."]}}